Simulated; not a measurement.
{"formula": "Cu2NiSiO5", "space_group": "C2/m", "property": "phonon spectrum", "method": {"name": "harmonic phonons by finite displacements in r²SCAN+U", "program": "The DFT code for the forces and phonopy 4.13 for the interpolation, with our own scripts for the force constants and sums", "known_error": "In our tests of r²SCAN on magnetic insulators, mostly with a U, the highest optical frequency at Γ, without any longitudinal shift, was typically 1% from the measured one and at worst 35% (17 crystals), and the entropy, which lacks the spins' part, up to 22% too low (4)."}, "notes": ["The force constants are from frozen waves at 6 distinct wavevectors, on a superlattice that is at least 11 Å across.", "Its magnetic state has less symmetry than its space group, as has any distortion that comes with it, which can split modes, and where it makes two kinds of one named point, the softer is listed.", "The LO–TO splitting is from Born charges and ε∞ found by perturbation theory with PBEsol+U, on the crystal as relaxed in PBEsol+U, with a U of 7 eV on Cu and 6.2 eV on Ni, so the longitudinal modes and the highest frequency are less sure than the rest.", "The optical frequencies at Γ are without the shift of the longitudinal modes.", "The sums over the modes are given whether or not the crystal survives to each temperature, and leave out anharmonicity, thermal expansion and the spins' part.", "An instability between the calculated wavevectors could be missed, as could a weak one to a uniform strain.", "The Debye temperature is that of a Debye spectrum with the same mean frequency, and can lie far from the usual one, which rests on the sound waves.", "The dispersion's lines are in the reciprocal axes of the conventional cell, and run from Γ up to the wave that doubles the primitive cell. A point with * is interpolated, which is least sure for the lowest branches, and can make a real mode imaginary. At ζ = 0 the longitudinal modes have their shift for that direction.", "Wavevectors q are in the reciprocal axes of the conventional cell.", "The remaining notes are on the crystal's structure and ground state.", "r²SCAN binds monovalent Cu in oxides too weakly against divalent Cu and the metal, by about 0.1 eV for each Cu atom in our test against measurement. So it makes Cu₂O unstable against CuO and Cu, though the real one is stable.", "r²SCAN+U can choose the wrong magnetic order, or give one to a crystal that really has none."], "caution": "The crystal's structure or ground state is in some doubt; see the notes after the results.", "structure": {"cell": {"a": 9.343, "b": 6.249, "c": 7.91, "beta": 118.78}, "sites": [["Cu", "4e", 0.25, 0.25, 0], ["Cu", "4i", 0.1122, 0, 0.1997], ["Ni", "4h", 0, 0.2624, 0.5], ["Si", "4i", 0.2719, 0, 0.648], ["O", "4i", 0.1048, 0, 0.4335], ["O", "4i", 0.1288, 0, 0.9702], ["O", "4i", 0.4353, 0, 0.6276], ["O", "8j", 0.2433, 0.2174, 0.7447]], "relaxed_in": "r²SCAN+U (U = 2.4 eV on Ni)", "starting_structure": "a calculated one from the Open Quantum Materials Database"}, "values": {"has_imaginary_modes": false, "highest_frequency_cm-1": 1017, "optical_frequencies_at_gamma_cm-1": [107, 108, 119, 128, 146, 150, 157, 167, 176, 177, 196, 210, 231, 233, 242, 251, 256, 259, 286, 289, 291, 300, 313, 316, 321, 366, 380, 390, 429, 461, 471, 473, 481, 496, 517, 519, 527, 530, 559, 573, 586, 607, 622, 836, 836, 850, 854, 870, 882, 946, 971], "highest_longitudinal_frequency_at_gamma_cm-1": 1001, "frequencies_at_zone_boundary_cm-1": {"q = (1, 0, 0)": [44, 107, 113, 119, 120, 142, 144, 147, 151, 165, 174, 182, 197, 199, 212, 217, 239, 242, 243, 248, 273, 283, 289, 296, 302, 309, 328, 345, 345, 382, 403, 410, 429, 465, 468, 473, 481, 510, 512, 539, 567, 570, 575, 597, 606, 630, 836, 843, 848, 850, 868, 884, 958, 1009], "q = (1/2, 1/2, 0)": [57, 99, 107, 112, 119, 125, 135, 136, 146, 170, 179, 189, 190, 200, 206, 211, 238, 246, 253, 264, 272, 277, 283, 291, 293, 316, 326, 329, 365, 366, 431, 432, 449, 452, 463, 470, 493, 494, 537, 547, 556, 571, 576, 593, 601, 625, 832, 834, 844, 852, 891, 899, 960, 984], "q = (1, 0, 1/2)": [58, 106, 109, 114, 117, 123, 131, 147, 159, 166, 188, 194, 204, 206, 209, 211, 218, 234, 259, 260, 272, 275, 277, 300, 304, 312, 329, 345, 359, 361, 412, 422, 433, 450, 453, 484, 488, 489, 512, 549, 550, 575, 577, 598, 616, 635, 837, 840, 847, 852, 872, 879, 953, 1017], "q = (0, 0, 1/2)": [68, 68, 80, 80, 103, 118, 130, 135, 137, 162, 171, 176, 185, 193, 204, 216, 219, 234, 252, 260, 276, 290, 296, 297, 299, 304, 339, 341, 362, 371, 397, 448, 456, 460, 481, 484, 488, 500, 531, 547, 549, 556, 560, 589, 607, 628, 833, 840, 854, 872, 879, 908, 953, 971], "q = (1/2, 1/2, 1/2)": [79, 86, 100, 115, 123, 132, 135, 142, 147, 164, 166, 176, 191, 195, 209, 217, 248, 252, 255, 263, 270, 274, 280, 287, 299, 315, 337, 341, 352, 357, 425, 435, 452, 454, 465, 467, 482, 500, 539, 545, 546, 572, 581, 592, 601, 630, 833, 834, 844, 853, 889, 904, 952, 990]}, "dispersion_cm-1": {"(ζ, 0, 0)": {"ζ = 0": [0, 0, 0, 107, 108, 120, 128, 150, 150, 157, 167, 176, 177, 196, 210, 231, 233, 242, 251, 256, 273, 286, 289, 300, 304, 316, 321, 337, 366, 380, 390, 429, 465, 471, 475, 481, 496, 517, 519, 530, 549, 559, 586, 596, 607, 622, 836, 840, 850, 860, 870, 882, 971, 981], "ζ = 1/2*": [42, 67, 102, 104, 114, 130, 134, 150, 154, 162, 167, 178, 183, 204, 212, 223, 225, 239, 246, 255, 262, 291, 296, 299, 303, 323, 326, 328, 354, 381, 402, 418, 454, 462, 467, 478, 486, 514, 524, 533, 552, 566, 576, 600, 607, 625, 836, 841, 846, 859, 869, 883, 964, 996], "ζ = 1": [44, 107, 113, 119, 120, 142, 144, 147, 151, 165, 174, 182, 197, 199, 212, 217, 239, 242, 243, 248, 273, 283, 289, 296, 302, 309, 328, 345, 345, 382, 403, 410, 429, 465, 468, 473, 481, 510, 512, 539, 567, 570, 575, 597, 606, 630, 836, 843, 848, 850, 868, 884, 958, 1009]}, "(0, ζ, 0)": {"ζ = 0": [0, 0, 0, 108, 116, 119, 128, 145, 150, 158, 167, 176, 177, 196, 213, 231, 233, 242, 251, 258, 259, 286, 289, 291, 313, 316, 321, 321, 375, 380, 390, 429, 461, 471, 473, 486, 496, 519, 527, 530, 534, 559, 573, 586, 622, 642, 836, 836, 850, 854, 882, 930, 946, 971], "ζ = 1/2*": [52, 92, 114, 115, 123, 128, 138, 144, 153, 165, 177, 182, 193, 193, 205, 216, 238, 241, 250, 261, 271, 277, 284, 288, 290, 324, 329, 330, 364, 377, 407, 440, 444, 456, 465, 474, 494, 499, 524, 551, 563, 571, 579, 584, 607, 627, 830, 834, 845, 849, 887, 915, 950, 985], "ζ = 1": [44, 107, 113, 119, 120, 142, 144, 147, 151, 165, 174, 182, 197, 199, 212, 217, 239, 242, 243, 248, 273, 283, 289, 296, 302, 309, 328, 345, 345, 382, 403, 410, 429, 465, 468, 473, 481, 510, 512, 539, 567, 570, 575, 597, 606, 630, 836, 843, 848, 850, 868, 884, 958, 1009]}, "(0, 0, ζ)": {"ζ = 0": [0, 0, 0, 107, 108, 119, 128, 146, 150, 157, 167, 176, 177, 196, 210, 231, 233, 242, 251, 256, 278, 286, 289, 294, 300, 313, 316, 321, 366, 390, 391, 429, 467, 471, 481, 488, 496, 517, 519, 529, 543, 559, 579, 586, 607, 622, 836, 842, 850, 870, 882, 905, 954, 971], "ζ = 1/4*": [37, 37, 82, 97, 107, 109, 120, 142, 143, 158, 170, 174, 180, 202, 207, 213, 233, 244, 250, 258, 277, 288, 291, 297, 299, 306, 323, 340, 358, 383, 394, 437, 465, 467, 481, 484, 497, 499, 530, 538, 545, 558, 570, 588, 607, 626, 834, 840, 852, 871, 881, 906, 954, 971], "ζ = 1/2": [68, 68, 80, 80, 103, 118, 130, 135, 137, 162, 171, 176, 185, 193, 204, 216, 219, 234, 252, 260, 276, 290, 296, 297, 299, 304, 339, 341, 362, 371, 397, 448, 456, 460, 481, 484, 488, 500, 531, 547, 549, 556, 560, 589, 607, 628, 833, 840, 854, 872, 879, 908, 953, 971]}}, "density_of_states": {"bin_width_cm-1": 100, "percent_of_modes": [4, 21, 20, 11, 13, 12, 4, 0, 10, 4, 0]}, "mean_frequency_cm-1": 405, "mean_frequency_by_element_cm-1": {"Cu": 205, "Ni": 211, "Si": 573, "O": 490}, "debye_temperature_of_the_mean_frequency_K": 776, "widest_gap_cm-1": 188, "branch_groups": [{"branches": 46, "range_cm-1": [0, 642], "kinetic_energy_percent": {"O": 53, "Cu": 26, "Ni": 13}}, {"branches": 6, "range_cm-1": [830, 930], "kinetic_energy_percent": {"O": 74, "Si": 26}}, {"branches": 2, "range_cm-1": [946, 1017], "kinetic_energy_percent": {"O": 57, "Si": 43}}], "zero_point_energy_meV_per_atom": 75.3, "vibrational_free_energy_meV_per_atom": {"50 K": 75, "100 K": 74, "200 K": 66, "298 K": 51, "600 K": -30, "1000 K": -191}, "vibrational_entropy_J_per_K_mol_atoms": {"50 K": 1.0, "100 K": 4.2, "200 K": 11.5, "298 K": 18.0, "600 K": 32.4, "1000 K": 44.3}, "isochoric_heat_capacity_J_per_K_mol_atoms": {"50 K": 2.4, "100 K": 7.2, "200 K": 14.1, "298 K": 18.0, "600 K": 22.6, "1000 K": 24.0}, "isochoric_specific_heat_at_298_K_J_per_g_K": 0.552, "mean_on_site_force_constant_N_per_m": {"Cu": 220, "Ni": 182, "Si": 689, "O": 276}, "rms_displacement_along_one_axis_at_298_K_Å": {"Cu": 0.085, "Ni": 0.075, "Si": 0.067, "O": 0.081}, "rms_displacement_along_one_axis_at_0_K_Å": {"Cu": 0.042, "Ni": 0.041, "Si": 0.041, "O": 0.054}, "rms_displacement_by_axis_at_298_K_Å": {"Cu": {"a": 0.081, "b": 0.101, "c": 0.064}, "Ni": {"a": 0.071, "b": 0.068, "c": 0.077}, "Si": {"a": 0.066, "b": 0.067, "c": 0.061}, "O": {"a": 0.08, "b": 0.081, "c": 0.074}}}, "ground_state": {"method": "r²SCAN+U", "program": "dft", "energy_above_hull_meV_per_atom": 42, "magnetic_order": "antiferromagnetic"}, "notes_on_the_results": {"notes": ["The zone's boundary is listed only where a wave doubles the cell. The softest mode there has 86% of its kinetic energy on Cu and 12% on O, and moves the atoms mostly along b. Cu moves furthest.", "The forces are those of its calculated antiferromagnetic order at 0 K.", "The remaining notes are on the crystal's structure and ground state.", "In its magnetic order, a distortion shifts atoms by up to 0.02 Å, which is averaged out in the structure that is given.", "The crystal has moments on Cu, which has no U, and in our tests on such compounds the gap in r²SCAN+U was typically a third of HSE06's."]}, "run_times": {"this_property": ["r²SCAN+U single point, 249 runs (spin-polarised): from 43 s (36 atoms, 64 k-points) to 5.2 min (72 atoms, 32 k-points) on 16 vCPUs, summing to 6.7 h.", "PBEsol+U single point, 2 runs (36 atoms, 24 k-points, spin-polarised): 30 to 44 s each on 4 vCPUs (AMD EPYC).", "PBEsol+U single point (36 atoms, 100 k-points, spin-polarised): 44 s on 16 vCPUs (AMD EPYC).", "PBEsol+U search for the lowest filling of the orbitals (36 atoms, 8 k-points, spin-polarised, light settings): 49 s on 4 vCPUs (AMD EPYC).", "PBEsol+U relaxation (36 atoms, 24 k-points, spin-polarised, 5 steps): 26 s on 16 vCPUs (AMD EPYC).", "PBEsol+U single point with band energies, 3 runs (36 atoms, 100 k-points, spin-polarised): from 83 s (bands at 27 k-points) to 5.6 min (bands at 72 k-points) on 16 vCPUs, summing to 8.8 min.", "PBEsol+U DFPT permittivity and Born charges with their ground state (36 atoms, 36 k-points, 96-point k-mesh for the field's response in a reduced basis, spin-polarised): 16 min on 16 vCPUs (AMD EPYC).", "phonopy, phonon spectrum and thermal properties from given force constants (18 atoms): 8 s on 4 vCPUs (AMD EPYC).", "phonopy, phonon density of states from given force constants (18 atoms): 4 s on 4 vCPUs (AMD EPYC).", "phonopy, phonon dispersion from given force constants (18 atoms): 2 s on 4 vCPUs (AMD EPYC).", "Together these used 114 vCPU-hours."]}}